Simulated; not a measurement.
{"formula": "Ba2CdZnAs2F2", "space_group": "P-4m2", "property": "orbital make-up of the electronic states", "method": {"name": "r²SCAN, with Löwdin's projections of the states", "program": "our DFT code", "known_error": "In our tests on 61 crystals, our DFT code and VASP agreed within 0.05 eV on a centre and 1 point on a share nine times in ten, but another choice of orbitals often changes a share by 10 to 60% of itself, and typically moves a centre by 0.1 eV, or by 0.3 for an early metal's d and 0.7 for a metal's p."}, "notes": ["Our DFT code projects the states on free atoms' orbitals, made orthogonal by Löwdin's method, and our own script averages over energy, so counts and shares are approximate.", "A shell's centre is the mean energy of the middle 80% of its filled states, over all its element's atoms, and its marks are the means around their 10% and 90% points. Its count includes its share of the bonds, so a formally empty shell has one too.", "What a shell has below the lowest energy that is counted, as in the 2s bands of N, O and F, is left out, so its count can be short.", "In our tests against measurement (in arXiv:1505.05245 and arXiv:2007.11150), r²SCAN put the d states of Zn and Cd 1.6 to 3.2 eV too high.", "The shares of the highest filled and the lowest empty state are means over any states that are degenerate with them. Those within 0.3 eV can differ, since a flatter band nearby can outweigh that state.", "The empty d shell of Ba is projected on for the shares, and not for the counts.", "The d shell of Ba is wide enough to take in part of the neighbours' states, so its weight in the filled states can be too high.", "These states are calculated without spin–orbit coupling, which would split Ba 5p."], "caution": "Some of these results are doubtful; see the notes after them.", "structure": {"cell": {"a": 4.337, "c": 9.582}, "sites": [["Ba", "2g", 0, 0.5, 0.342], ["Cd", "1a", 0, 0, 0], ["Zn", "1b", 0.5, 0.5, 0], ["As", "2g", 0, 0.5, 0.8336], ["F", "1c", 0.5, 0.5, 0.5], ["F", "1d", 0, 0, 0.5]], "relaxed_in": "r²SCAN", "starting_structure": "a calculated one from the Open Quantum Materials Database"}, "values": {"filled_shells": {"Ba 5p": {"electrons_per_atom": 6.0, "centre_eV": -13.15, "lower_mark_eV": -13.4, "upper_mark_eV": -12.2}, "Cd 4d": {"electrons_per_atom": 10.0, "centre_eV": -8.78, "lower_mark_eV": -9.4, "upper_mark_eV": -8.3}, "Zn 3d": {"electrons_per_atom": 10.0, "centre_eV": -7.13, "lower_mark_eV": -7.2, "upper_mark_eV": -7.0}, "As 4s": {"electrons_per_atom": 1.8, "centre_eV": -10.33, "lower_mark_eV": -11.4, "upper_mark_eV": -6.1}, "As 4p": {"electrons_per_atom": 4.7, "centre_eV": -2.05, "lower_mark_eV": -4.6, "upper_mark_eV": -0.7}, "F 2p": {"electrons_per_atom": 5.7, "centre_eV": -5.6, "lower_mark_eV": -5.9, "upper_mark_eV": -5.2}}, "shares_within_0.3_eV_of_the_valence_band_top_percent": {"As 4p": 85, "Ba 5d": 7, "Cd 4d": 2, "Zn 3d": 1, "F 2p": 1, "the rest": 3}, "shares_within_0.3_eV_of_the_conduction_band_bottom_percent": {"Ba 5d": 19, "As 4p": 5, "As 4s": 1, "F 2p": 1, "the rest": 74}, "shares_of_the_highest_filled_state_percent": {"As 4p": 87, "Ba 5d": 6, "Cd 4d": 2, "Zn 3d": 1, "F 2p": 1, "the rest": 2}, "shares_of_the_lowest_empty_state_percent": {"Ba 5d": 22, "As 4p": 2, "As 4s": 1, "the rest": 75}}, "ground_state": {"method": "r²SCAN", "program": "our DFT code", "energy_above_hull_meV_per_atom": 18, "magnetic_order": "none"}, "notes_on_the_results": {"notes": ["Energies are from the valence-band top, and states are counted down to −12 eV, or −17 for Ba 5p, Cd 4d, Zn 3d and As 4s. A shell may have gaps between its marks, so its centre is a mean and needn't be a level. Weight in a distant band can pull a mark far out, and the centre too.", "The highest energy at which Ba 5p holds most of the states is −12.87 eV, and the next band begins 1.55 eV above that.", "The rest of the states lies in shells that aren't named, such as most elements' outer s, or in no orbital, as between the atoms. At the conduction-band bottom it is so large that the named shells are a poor description. Most metals' empty p shells aren't projected on, so their neighbours' counts and shares take in part of that weight.", "The remaining notes are on the crystal's structure and ground state.", "At its size, the gap in r²SCAN is typically 20 to 40% too narrow, by our tests, and can be under half the real one."]}, "run_times": {"this_property": ["Our DFT code, r²SCAN single point with density of states, 2 runs (8 atoms, 147 k-points, 1,014-point k-mesh for the density of states): 17 to 33 s each on 16 vCPUs (Intel Xeon).", "Of these, the runs added for the analysis of the shells (methods run: r²SCAN) used 4.5 vCPU-minutes.", "Of these, the runs added for the analysis of the band edges (methods run: r²SCAN) used 8.8 vCPU-minutes.", "A calculation may also rest on runs that weren't added for it."]}}